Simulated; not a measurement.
{"formula": "CuNb3O8", "space_group": "P2_1/c", "property": "point defect", "of": {"defect": "Cl on O's site", "site": ["O", "4e", 0.1475, 0.0734, 0.4527]}, "method": {"name": "r²SCAN supercell at one k-point, searched from several starting structures in PBEsol, relaxed in VASP, given its energies by single points in our DFT code, corrected for its size, and set against HSE06's band edges", "program": "VASP 6.6.1 for the supercells' structures, with our DFT code for their energies, our DFT code for the band edges and the permittivity, and pydefect 0.10.1 for the correction", "known_error": "Twenty donors' levels were 0.15 eV from measured ones on average, but the seven deeper than 0.1 eV were 0.4 off and the worst 1.4; formation energies were 0.5 eV off for Schottky and Frenkel pairs, nearly all in halides, and a like calculation of neutral oxygen vacancies was 0.8 eV off. All those tests but the oxygen vacancies' had VASP's energies for the supercells, and not our DFT code's. The cells weren't relaxed again in our DFT code, which would usually change the energies only slightly."}, "notes": ["Cl₂ and O₂ are taken as no richer than at 1000 K and 1 bar, and all else is at 0 K.", "Only the nearest neighbours are listed, so longer bonds may be left out.", "The remaining notes are on the crystal's structure and ground state.", "r²SCAN binds monovalent Cu in oxides too weakly against divalent Cu and the metal, by about 0.1 eV for each Cu atom in our test against measurement. So it makes Cu₂O unstable against CuO and Cu, though the real one is stable.", "r²SCAN puts Cu's and Ag's filled d levels too high, so such a compound's gap is typically 0.8 to 1.5 eV too narrow, and can close."], "caution": "Some of these results are doubtful; see the notes after them.", "values": {"host_band_gap_eV": 1.77, "stable_charges": [1, 0], "further_charges_may_be_stable": true, "transition_levels": [{"charges": "+1/0", "above_valence_band_eV": null, "below_conduction_band_eV": null}], "formation_energy_with_fermi_level_at_valence_band_top_eV": {"+1": 1.41, "0": null}, "formation_energy_with_fermi_level_in_mid_gap_eV": 2.29, "growth_for_these_energies": {"favours_the_defect": "most", "chemical_potentials_from_elements_at_0_K_eV": {"Cl": -1.2, "O": -1.54}, "in_equilibrium_with": ["the phases into which the crystal would decompose, in its place", "Cl₂ gas at 1000 K and 1 bar", "elemental Cu", "solid CuO from the Materials Project"]}, "unpaired_electrons": {"+1": 0, "0": 1}}, "structure": {"cell": {"a": 7.523, "b": 5.047, "c": 15.314, "beta": 107.35}, "sites": [["Cu", "4e", 0.2409, 0.244, 0.0801], ["Nb", "4e", 0.0164, 0.7448, 0.1645], ["Nb", "4e", 0.2478, 0.7494, 0.4242], ["Nb", "4e", 0.4911, 0.2378, 0.3324], ["O", "4e", 0.0032, 0.0692, 0.0987], ["O", "4e", 0.0849, 0.581, 0.7844], ["O", "4e", 0.1475, 0.0734, 0.4527], ["O", "4e", 0.2349, 0.6025, 0.1549], ["O", "4e", 0.2782, 0.0781, 0.8452], ["O", "4e", 0.3507, 0.6028, 0.5387], ["O", "4e", 0.416, 0.0724, 0.2182], ["O", "4e", 0.4585, 0.5737, 0.8995]], "relaxed_in": "r²SCAN", "starting_structure": "a calculated one from the Materials Project"}, "ground_state": {"method": "r²SCAN", "program": "our DFT code", "energy_above_hull_meV_per_atom": 18, "magnetic_order": "none"}, "notes_on_the_results": {"notes": ["Charges from +1 to −1 were calculated, in a supercell of 96 atoms whose images lie 9.1 Å apart. There, at one mean-value k-point, away from Γ, VASP relaxed twelve defect structures with PBEsol, and then, with r²SCAN, the best at each charge that the defect held. A relaxation stops, often at its first step in the second functional, once it is predicted to gain under 4 meV more in the first or 8 meV in the second, and that gain is counted. One that runs out of steps may have up to 50 meV left. The size correction (after Kumagai and Oba) uses a static permittivity of 28 to 54 by axis. Of three sites it is on the one that is lowest at a charge of +1, by 0.16 and 0.65 eV in PBEsol. Its other charges were started only there, and on another site its levels may differ. Of the eight sites that O has, only three were calculated.", "Aligned by the mean electrostatic potential, HSE06's valence-band top lies 0.70 eV below r²SCAN's, and its conduction-band bottom 0.24 eV above r²SCAN's, whose gap is 0.84 eV with the supercell's settings. Unless it is said below, a deep level stays put while those edges move, so its depth changes by that edge's shift.", "The formation energies and levels are from single points in our DFT code with r²SCAN, at the same k-point, on the structures that VASP relaxed: the perfect cell's and the defect's at charges of +1 and 0, and also as the trapped electron distorts it. The elements' energies are our DFT code's too, as the chemical potentials are. The structures, the spins, the orbitals that decide which states count and the relaxation that follows a capture are VASP's. So are r²SCAN's own gap and band edges above.", "It isn't known whether the defect can turn negative.", "At a charge of +1, it has 1 Cu at 2.21 Å and 2 Nb at 2.42 to 2.49 Å, where O had 2 Nb at 1.91 to 2.04 Å and 1 Cu at 2.08 Å, and lies 0.4 Å off the site. At a charge of 0 the defect has the localised electron. 43% of its orbital is on one Nb, with 28% in all on three more Nb nearby. The first Nb's 6 bonds to O, of 1.88 to 2.13 Å, lengthen by between 0.00 and 0.05 Å.", "These energies put the crystal 18 meV per atom above its competing phases of other formulas, which is within the functional's error, so it is taken as level with them, which narrows the chemical potentials' range or fixes them.", "The following capture's numbers are only for information, and aren't settled, since the energy of one of its two charges isn't. At a charge of 0 the defect can capture a hole from the valence-band top, which frees 1.45 eV. The atoms then move, by 1.3 amu^½ Å in mass-weighted distance, and give 0.28 eV to phonons, so the emission peaks at 1.17 eV. Of that relaxation, 0.13 eV is the correction for the cell's size, mostly for the ions' polarisation beyond it. The motion and its forces are only those within the cell. By the forces that set off that motion, the phonons' mean energy is 73 meV, and so the Huang–Rhys factor is 3.9. That makes the band 0.34 eV wide at half its height in the cold, and 0.36 eV at 300 K. The two states' parabolas cross 1.2 eV up, which is the classical barrier to capture without light. Any error in HSE06's gap passes into these energies.", "At a charge of −1 the extra electrons spread widely from each of the search's usual starting structures that settled in PBEsol, whose conduction band lies too low. A DX centre isn't ruled out.", "At a charge of 0 the electron is loosely trapped. In our tests such ones came out up to 1.1 eV deeper than in HSE06, so that charge's energy and levels aren't settled.", "These numbers aren't settled, and are only for information. With the Fermi level at the valence-band top, the formation energy came out at 2.86 eV at a charge of 0. A localised carrier's energy is from an orbital of the distorted cell without it, and moves with its band edge from r²SCAN to HSE06. Counted from the valence-band top, the runs put the level (+1/0) at 1.45 eV."]}, "run_times": {"this_property": ["Our DFT code, r²SCAN single point (48 atoms, 18 k-points): 26 s on 4 vCPUs (AMD EPYC).", "Our DFT code, HSE06 single point with band energies (48 atoms, 32 k-points, bands at 2 k-points): 9.2 min on 32 vCPUs (AMD EPYC).", "Our DFT code, r²SCAN single point with band energies (48 atoms, 36 k-points, bands at 4 k-points): 18 s on 16 vCPUs (AMD EPYC).", "Our DFT code, r²SCAN DFPT Γ-point phonons, permittivity and Born charges with their ground state (48 atoms, 48 k-points, further k-points of its own for the field's response): 11 min on 16 vCPUs (AMD EPYC).", "pydefect, finite-size charge corrections, 15 runs: 2 to 8 s each on 4 vCPUs, summing to 40 s.", "Our DFT code, r²SCAN single point, 4 runs (96 atoms, 1 k-point): from 34 s to 2.5 min (spin-polarised) on 4 vCPUs (Intel Xeon), summing to 5.7 min.", "Our DFT code, r²SCAN single point with band energies (48 atoms, 36 k-points, bands at 12 k-points): 57 s on 4 vCPUs (Intel Xeon).", "Its runs, timed or not, include those on the perfect crystal, and any on an element, but not those behind its hull of competing phases."]}}